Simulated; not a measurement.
{"formula": "RbMgZnF6", "space_group": "Imma", "property": "plasma frequency and Fermi velocity", "method": {"name": "r²SCAN", "program": "The DFT code and BoltzTraP2 26.3.1", "known_error": "In our tests on 28 metals, its plasma frequencies missed the measured ones by 13% in the median and were mostly too high, most of all in the magnets Fe and FeSn, at 1.7 and 2.6 times the measured."}, "notes": ["BoltzTraP2 interpolated the bands from 1000 irreducible k-points. The sums over the Fermi surface are at 300 K, without spin–orbit coupling. The plasma frequency is Drude's, unscreened. All electrons are taken to have one mean free path λ, which isn't calculated. Correlations that make electrons heavier are left out.", "These are the figures of the magnetic order that is given, and can change much with that order.", "The remaining notes are on the crystal's structure and ground state.", "Without a U, r²SCAN can turn an insulating oxide or halide with moments into a metal.", "r²SCAN can give a metal moments that are too large, or that the real one lacks, and can choose the wrong order."], "structure": {"cell": {"a": 7.109, "b": 7.366, "c": 10.1}, "sites": [["Rb", "4e", 0, 0.25, 0.6181], ["Mg", "4c", 0.25, 0.25, 0.25], ["Zn", "4a", 0, 0, 0], ["F", "4e", 0, 0.25, 0.3252], ["F", "4e", 0, 0.25, 0.9339], ["F", "16j", 0.1935, 0.0485, 0.1254]], "relaxed_in": "r²SCAN", "starting_structure": "a calculated one from the Alexandria database"}, "values": {"plasma_frequency_eV": 1.05, "rms_fermi_velocity_1e5_m_per_s": 1.35, "resistivity_times_mean_free_path_1e-16_ohm_m2": 66.2, "lowest_plasma_frequency_eV": 0.89, "highest_plasma_frequency_eV": 1.28, "resistivity_times_mean_free_path_along_best_axis_1e-16_ohm_m2": 55.5, "resistivity_times_mean_free_path_along_worst_axis_1e-16_ohm_m2": 75.7, "spin_polarisation_of_current_percent": -100}, "ground_state": {"method": "r²SCAN", "program": "dft", "energy_above_hull_meV_per_atom": 29, "magnetic_order": "ferromagnetic"}, "notes_on_the_results": {"notes": ["The plasma frequency is 1.28 eV along b, 0.95 along c and 0.89 along a, with a root mean square of 1.05.", "The resistivity times λ is 55.5 × 10⁻¹⁶ Ω m² along b, 71.1 along c and 75.7 along a, with a harmonic mean of 66.2.", "The mean plasma frequency is 0.00 eV for the majority spin and 1.05 eV for the minority spin, which add in squares. In these sums the two spins have 0.00 and 0.34 states per eV and atom. With one relaxation time, the current's spin polarisation is 100%, in favour of the minority spin."]}, "run_times": {"this_property": ["r²SCAN single point with band energies, 8 runs (18 atoms, 384 k-points, spin-polarised): from 21 s (bands at 58 k-points) to 96 s (bands at 320 k-points) on 16 vCPUs, summing to 8.3 min.", "BoltzTraP2, band interpolation and Boltzmann transport, 4 runs (18 atoms, 5 bands): from 2 s (58 irreducible k-points) to 6 s (1,000 irreducible k-points) on 4 vCPUs (AMD EPYC), summing to 14 s.", "Together these used 2.2 vCPU-hours."]}}